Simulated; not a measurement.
{"formula": "BaPd2Sn2", "space_group": "C2/m", "property": "relaxed structure and formation energy", "method": {"name": "r²SCAN", "program": "dft", "known_error": "On alloys and other crystals with few anions or none in our tests, it missed measured formation enthalpies by 0.05 eV per atom and volumes by 1.5% on average. Its competing phases and elements may have used any of our builds. Put on one zero, their energies agreed within 0.13 meV per atom in nine of ten, but about one magnetic run in fifty ended in another state."}, "notes": ["A learned potential took the relaxation's first steps, and DFT finished it. No distortion of lower symmetry was looked for, except any that an order of spins or orbitals brings, so the crystal may be unstable against one.", "The values with spin–orbit coupling rest on a further run, with no atom moved. All the others leave it out.", "The hull is built from a list of measured and predicted phases of these elements, in the same method. Most of those were relaxed by a learned potential and then loosely by DFT, which in a few left the potential's cell as it was.", "In our tests the cohesive energies of 22 transition metals missed by 0.4 eV per atom on average, and a compound carries its elements' errors in proportion.", "The states at the Fermi level are averaged over about 0.1 eV.", "The formation energy is relative to bcc Ba, fcc Pd (ferromagnetic in r²SCAN, unlike the real metal; the moments lower that metal by about 10 meV per Pd atom) and grey Sn.", "r²SCAN puts grey tin, the reference for Sn, about 0.1 eV per atom too far below white tin, the metal (against the real difference in Mehl et al., arXiv:2010.07168). So a metal's formation energy can be about 0.1 eV too high for each Sn atom, as our fit to measured intermetallics also finds, with a wide scatter. That changes its energy above the hull only where elemental Sn is a competing phase."], "caution": "Some of these results are doubtful; see the notes after them.", "values": {"formation_energy_eV_per_atom": -0.745, "energy_above_hull_meV_per_atom": 7, "cohesive_energy_eV_per_atom": 4.1, "band_gap_eV": 0.0, "states_at_fermi_level_per_eV_per_atom": 0.51, "unenhanced_sommerfeld_coefficient_mJ_per_K2_per_mol_of_atoms": 1.21, "density_g_per_cm3": 7.7, "volume_Å3_per_atom": 25.34, "magnetic_order": "none", "formation_energy_with_spin_orbit_eV_per_atom": -0.742, "band_gap_with_spin_orbit_eV": 0.0, "states_at_fermi_level_with_spin_orbit_per_eV_per_atom": 0.51, "dimensions_of_bonding": 3, "is_polar": false, "nearest_neighbours_Å": {"Pd–Sn": 2.68, "Ba–Pd": 3.33}, "neighbours": {"Ba": "8 Pd (2 at 3.33, 4 at 3.60 and 2 at 4.02 Å) and 10 Sn (4 at 3.72, 2 at 3.83 and 4 at 3.85 Å)", "Pd": "4 Sn (3 at 2.68 and 1 at 2.73 Å), 2 Pd at 3.00 Å and 4 Ba (1 at 3.33, 2 at 3.60 and 1 at 4.02 Å) [2 more Pd at 3.91 Å]", "Sn": "4 Pd (3 at 2.68 and 1 at 2.73 Å), 1 Sn at 3.21 Å and 5 Ba (2 at 3.72, 1 at 3.83 and 2 at 3.85 Å) [2 more Sn at 3.75 Å]"}, "lowest_mixture_of_other_formulas": [{"formula": "Ba2Pd5Sn4", "space_group": "Cmce", "share_of_atoms": 0.733, "formation_energy_eV_per_atom": -0.713, "structure_is_by_analogy": true}, {"formula": "BaPdSn2", "space_group": "Cmcm", "share_of_atoms": 0.267, "formation_energy_eV_per_atom": -0.748, "structure_is_by_analogy": true}], "energy_above_that_mixture_meV_per_atom": -22}, "structure": {"cell": {"a": 11.585, "b": 4.746, "c": 4.94, "beta": 111.14}, "sites": [["Ba", "2a", 0, 0, 0], ["Pd", "4i", 0.2493, 0, 0.8135], ["Sn", "4i", 0.3518, 0, 0.3946]], "relaxed_in": "r²SCAN", "before_relaxation": {"source": "a calculated one, made by putting other elements into a structure from the Materials Project or the Crystallography Open Database and relaxing it with the learned potential PET-OMat", "space_group": "C2/m", "cell": {"a": 11.556, "b": 4.8, "c": 5.039, "beta": 110.62}, "sites": [["Ba", "2a", 0, 0, 0], ["Pd", "4i", 0.251, 0, 0.8216], ["Sn", "4i", 0.3487, 0, 0.396]]}}, "notes_on_the_results": {"notes": ["In a separate calculation of its elastic constants at 0 K, a strain lowered the structure's energy, so it came out mechanically unstable. These values are for it undistorted.", "The crystal lies 7 meV per atom above another structure of this formula, one from OQMD in space group P2_1/m. That structure has a formation energy of −0.752 eV per atom and 24.5 Å³ per atom, and is listed with 10 atoms in its primitive cell. On its own mesh of k-points, that structure's gap is zero in r²SCAN.", "No lower state came from starting with parallel or opposed spins."]}, "run_times": {"relaxation_and_ground_state": ["The learned potential PET-MAD, first guess at the structure, which DFT may not use (5 atoms): 11 s on 4 vCPUs (Intel Xeon).", "r²SCAN single point, 7 runs (5 atoms): from 11 s (240 k-points, light settings) to 33 s (768 k-points) on 4 vCPUs (AMD EPYC), summing to 2.3 min.", "r²SCAN single point, 4 runs (10 atoms, 120 k-points, spin-polarised, light settings): 6 to 7 s each on 16 vCPUs (AMD EPYC), summing to 26 s.", "r²SCAN relaxation, 2 runs (5 atoms): 12 s (320 k-points, 6 steps) and 16 s (768 k-points, 4 steps) on 16 vCPUs (AMD EPYC).", "r²SCAN single point with band energies (5 atoms, 384 k-points, bands at 468 k-points): 17 s on 16 vCPUs (AMD EPYC).", "r²SCAN single point with density of states (5 atoms, 147 k-points, 1,176-point k-mesh for the density of states): 12 s on 4 vCPUs (AMD EPYC).", "r²SCAN+SOC single point with density of states (5 atoms, 147 k-points, 1,176-point k-mesh for the density of states): 28 s on 16 vCPUs (AMD EPYC).", "Together these used 37 vCPU-minutes."]}}